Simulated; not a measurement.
{"formula": "ScFe4Al8", "space_group": "I4/mmm", "property": "Bader charges", "method": {"name": "r²SCAN, with Bader's analysis of the density", "program": "our DFT code", "known_error": "In our tests on over 100 crystals, our DFT code's and VASP's mean charges of an element differed by 0.01 e in the median, and by about 0.3 e at most, in perchlorates, where our DFT code's match a calculation with all the electrons."}, "notes": ["Sites are numbered by element in the order of the structure's list, and are given only where an element's atoms differ by 0.05 e or more.", "A Bader charge is not an oxidation state: in a salt it's usually smaller, and in an alloy it also counts how the atoms share the space.", "Our own script averages the atoms' charges, and gives any maximum of the density on a bond between two like atoms of a non-metal or metalloid to those atoms.", "Electrons between the atoms, as in an electride, count as an atom's unless the density has a maximum there.", "The remaining notes are on the crystal's structure and ground state.", "r²SCAN can give a metal moments that are too large, or that the real one lacks, and can choose the wrong order."], "structure": {"cell": {"a": 8.609, "c": 4.97}, "sites": [["Sc", "2a", 0, 0, 0], ["Fe", "8f", 0.25, 0.25, 0.25], ["Al", "8i", 0.3374, 0, 0], ["Al", "8j", 0.2815, 0.5, 0]], "relaxed_in": "r²SCAN", "starting_structure": "a calculated one from the Materials Project"}, "values": {"mean_charges_e": {"Sc": 1.51, "Fe": -2.32, "Al": 0.97}, "charges_of_unlike_sites_e": {"Al1": 0.78, "Al2": 1.16}, "mean_basin_volumes_Å3": {"Sc": 11.6, "Fe": 21.6, "Al": 10.8}}, "ground_state": {"method": "r²SCAN", "program": "our DFT code", "energy_above_hull_meV_per_atom": 0, "magnetic_order": "ferromagnetic"}, "run_times": {"this_property": ["Our DFT code, r²SCAN single point with Bader charges (13 atoms, 640 k-points, spin-polarised): 42 s on 16 vCPUs (Intel Xeon)."]}}